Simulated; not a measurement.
{"formula": "Ba2NbOS3", "space_group": "Immm", "property": "plasma frequency and Fermi velocity", "method": {"name": "r²SCAN", "program": "The DFT code and BoltzTraP2 26.3.1", "known_error": "In our tests on 28 metals, its plasma frequencies missed the measured ones by 13% in the median and were mostly too high, most of all in the magnets Fe and FeSn, at 1.7 and 2.6 times the measured."}, "notes": ["BoltzTraP2 interpolated the bands from 514 irreducible k-points. The sums over the Fermi surface are at 300 K, without spin–orbit coupling. The plasma frequency is Drude's, unscreened. All electrons are taken to have one mean free path λ, which isn't calculated. Correlations that make electrons heavier are left out.", "These are the figures of the magnetic order that is given, and can change much with that order."], "caution": "Some of these results are doubtful; see the notes after them.", "structure": {"cell": {"a": 4.045, "b": 4.954, "c": 16.284}, "sites": [["Ba", "4i", 0, 0, 0.3537], ["Nb", "2a", 0, 0, 0], ["O", "2b", 0, 0.5, 0.5], ["S", "2d", 0.5, 0, 0.5], ["S", "4i", 0, 0, 0.1588]], "relaxed_in": "r²SCAN", "starting_structure": "a calculated one from the Alexandria database"}, "values": {"plasma_frequency_eV": 1.64, "rms_fermi_velocity_1e5_m_per_s": 3.49, "resistivity_times_mean_free_path_1e-16_ohm_m2": 71.8, "lowest_plasma_frequency_eV": 0.21, "highest_plasma_frequency_eV": 2.14, "resistivity_times_mean_free_path_along_best_axis_1e-16_ohm_m2": 37.5, "resistivity_times_mean_free_path_along_worst_axis_1e-16_ohm_m2": null}, "ground_state": {"method": "r²SCAN", "program": "dft", "energy_above_hull_meV_per_atom": 56, "magnetic_order": "antiferromagnetic"}, "notes_on_the_results": {"notes": ["The plasma frequency is 2.14 eV along b, 1.86 along a and 0.21 along c, with a root mean square of 1.64. On their own k-mesh, these sums have 0.20 states per eV and atom at the Fermi level.", "The resistivity times λ is 37.5 × 10⁻¹⁶ Ω m² along b, 68.1 along a and 2300 along c, with a harmonic mean of 71.8. A product of over 999 isn't given as a value, since it is only rough, and the k-mesh's noise can make it far too low.", "The remaining notes are on the crystal's structure and ground state.", "Only some starts reach its moments, and DFT often gives such a metal moments that the real one lacks, so this one's may not be real."]}, "run_times": {"this_property": ["r²SCAN single point with band energies, 5 runs (14 atoms, 288 k-points, spin-polarised): from 42 s (bands at 69 k-points) to 1.8 min (bands at 320 k-points) on 16 vCPUs (Intel Xeon), summing to 5.7 min.", "BoltzTraP2, band interpolation and Boltzmann transport, 3 runs (14 atoms, 6 bands): from 3 s (69 irreducible k-points) to 4 s (514 irreducible k-points) on 4 vCPUs (AMD EPYC), summing to 11 s.", "Together these used 92 vCPU-minutes."]}}